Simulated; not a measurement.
{"formula": "Ba2MgAu2", "space_group": "Ibam", "property": "Bader charges", "method": {"name": "r²SCAN, with Bader's analysis of the density", "program": "our DFT code", "known_error": "In our tests on over 100 crystals, our DFT code's and VASP's mean charges of an element differed by 0.01 e in the median, and by about 0.3 e at most, in perchlorates, where our DFT code's match a calculation with all the electrons."}, "notes": ["A Bader charge is not an oxidation state: in a salt it's usually smaller, and in an alloy it also counts how the atoms share the space.", "Our own script averages the atoms' charges, and gives any maximum of the density on a bond between two like atoms of a non-metal or metalloid to those atoms.", "Electrons between the atoms, as in an electride, count as an atom's unless the density has a maximum there.", "The values leave out spin–orbit coupling."], "values": {"mean_charges_e": {"Ba": 1.21, "Mg": 1.33, "Au": -1.88}, "mean_basin_volumes_Å3": {"Ba": 31.6, "Mg": 10.2, "Au": 47.0}}, "structure": {"cell": {"a": 8.153, "b": 12.539, "c": 6.553}, "sites": [["Ba", "8j", 0.1518, 0.3512, 0], ["Mg", "4a", 0, 0, 0.25], ["Au", "8j", 0.2307, 0.099, 0]], "relaxed_in": "r²SCAN", "starting_structure": "a calculated one from the Alexandria database"}, "ground_state": {"method": "r²SCAN", "program": "our DFT code", "energy_above_hull_meV_per_atom": 30, "magnetic_order": "none"}, "run_times": {"this_property": ["Our DFT code, r²SCAN single point with Bader charges (10 atoms, 256 k-points): 43 s on 4 vCPUs (AMD EPYC)."]}}